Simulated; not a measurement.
{"formula": "LiSc3I8", "space_group": "R-3m", "property": "electric field gradients and quadrupole couplings", "method": {"name": "r²SCAN+rVV10", "program": "dft", "known_error": "In our tests on 74 crystals, none a known magnet or with a U, 83 quadrupole couplings lay typically 10% from the measured ones, but small ones can be far off, and in four salts with nearly degenerate d orbitals Fe's Mössbauer splittings were mostly 1.6 to 3 times too large."}, "notes": ["The gradients are for atoms at rest. Vzz is the tensor's principal value of largest size. A coupling is the size of eQVzz/h, for the isotope's tabulated quadrupole moment Q (Stone, IAEA, INDC(NDS)-0833, 2021). A site's number counts its element's sites in the structure's order.", "Spin–orbit coupling is left out, which can move the gradients at and beside I. In our tests it moved some heavy elements' by next to nothing, and Bi's in Bi₂Se₃ by over half.", "The gradients are those of the magnetic state, whose order, uneven filling of the orbitals or slight distortion can give a site a gradient or an asymmetry that the structure's symmetry forbids. Where it makes a site's atoms differ, the largest is given. An NQR line leaves out the hyperfine field of that order, which would split it.", "The remaining notes are on the crystal's structure and ground state.", "Without a U, r²SCAN+rVV10 can turn an insulating oxide or halide with moments into a metal.", "r²SCAN+rVV10 can give a metal moments that are too large, or that the real one lacks, and can choose the wrong order."], "caution": "Some of these results are doubtful; see the notes after them.", "structure": {"cell": {"a": 8.223, "c": 20.936}, "sites": [["Li", "3a", 0, 0, 0], ["Sc", "9e", 0.5, 0, 0], ["I", "6c", 0, 0, 0.249], ["I", "18h", 0.1661, 0.8339, 0.5848]], "relaxed_in": "r²SCAN+rVV10", "starting_structure": "a calculated one from the Alexandria database"}, "values": {"sites": {"Li": {"Vzz_1e21_V_per_m2": -0.01}, "Sc": {"Vzz_1e21_V_per_m2": -0.82, "asymmetry": 0.35, "isotope": "45Sc", "quadrupole_coupling_size_MHz": 4.36, "highest_NQR_line_MHz": 0.923}, "I1": {"Vzz_1e21_V_per_m2": 0.3, "asymmetry": 0.03, "Vzz_axis": "along c", "isotope": "127I", "quadrupole_coupling_size_MHz": 4.98, "highest_NQR_line_MHz": 1.49}, "I2": {"Vzz_1e21_V_per_m2": -11.5, "asymmetry": 0.06, "Vzz_axis": "towards a neighbouring Li", "isotope": "127I", "quadrupole_coupling_size_MHz": 192, "highest_NQR_line_MHz": 57.6}}}, "ground_state": {"method": "r²SCAN+rVV10", "program": "dft", "energy_above_hull_meV_per_atom": 1, "magnetic_order": "ferromagnetic", "kind_of_order_is_decided_in_this_method": false}, "notes_on_the_results": {"notes": ["At I1, a coarser mesh of k-points changes the gradient by 16%.", "By Löwdin's projections, I1's p orbital along the axis of Vzz holds 1.78 electrons, and the two across it 1.77 each on average; I2's p orbital along the axis of Vzz holds 1.87 electrons, and the two across it 1.77 each on average. These counts move charge from anions to cations, so they compare only between sites with like neighbours, and to about 0.03 electron. In our tests an imbalance of under 0.2 electron followed the gradient poorly.", "At Li and Sc, a coarser mesh of k-points may change the gradient by up to a quarter, or by 0.04 × 10²¹ V/m² where it is small.", "At Li the asymmetry comes out as 0.02, and 7Li's coupling and highest NQR line as 0.013 and 0.006 MHz. Only Vzz is given as a value, and it shows only that the gradient is near zero, since in a metal so small a one may be mostly the k-mesh's noise.", "The remaining notes are on the crystal's structure and ground state.", "The crystal's relaxation began in space group C2/m with 12 atoms in the primitive cell, and ended within 0.03 Å of the higher symmetry of space group R-3m.", "The magnetic order is undecided, since the lowest states are too close to rank with confidence."]}, "run_times": {"this_property": ["r²SCAN+rVV10 single point with electric field gradients, 2 runs (12 atoms, spin-polarised): 62 s (8×8×8 k-mesh) and 66 s (6×6×6 k-mesh) on 16 vCPUs.", "r²SCAN+rVV10 single point (12 atoms, 6×6×6 k-mesh, spin-polarised): 94 s on 16 vCPUs (Intel Xeon).", "Together these used 59 vCPU-minutes."]}}